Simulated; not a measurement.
{"formula": "Er2CrS4", "space_group": "Pca2_1", "property": "relaxed structure and formation energy", "method": {"name": "r²SCAN", "program": "our DFT code", "known_error": "On compounds of trivalent lanthanides with 4f in the core in our tests, it missed measured volumes by 1.5% and five formation enthalpies by 0.1 eV per atom on average. Its competing phases and elements may have used any of our builds. Put on one zero, their energies agreed within 0.13 meV per atom in nine of ten, but about one magnetic run in fifty ended in another state."}, "notes": ["A learned potential took the relaxation's first steps, and DFT finished it. No distortion of lower symmetry was looked for, except any that an order of spins or orbitals brings, so the crystal may be unstable against one.", "The hull is built from a list of measured and predicted phases of these elements, in the same method. Most of those were relaxed by a learned potential and then loosely by DFT, which in a few left the potential's cell as it was.", "A label such as Er1 counts that element's sites, in the structure's order.", "Our list of phases has no other structure of this formula, so none was compared.", "Er is calculated as trivalent, with its 4f electrons held in the core, so their moment and levels are left out. Its PAW file is pslibrary's, regenerated with an added f projector that was set by agreement with VASP.", "Holding 4f in the core leaves false steps in formation energy from one lanthanide to the next. The energy above the hull mostly cancels these steps. A frozen 4f shell overstates the lanthanides' contraction. In our r²SCAN tests against measured cells, insulators' volumes were typically 2% too large with Pr or Nd and 1 to 2% too small with Dy to Tm, against 0.5% too large with Y, La or Lu.", "r²SCAN can choose the wrong magnetic order, or give one to a crystal that really has none.", "r²SCAN puts the magnetic metals Cr, Fe and Co too low in energy beside many of their compounds, so this crystal's energy above the hull may be too high."], "caution": "Some of these results are doubtful; see the notes after them.", "structure": {"cell": {"a": 12.497, "b": 7.452, "c": 12.477}, "sites": [["Er", "4a", 0.1076, 0.1132, 0], ["Er", "4a", 0.1286, 0.6146, 0.3608], ["Er", "4a", 0.1343, 0.8649, 0.6963], ["Er", "4a", 0.135, 0.3649, 0.693], ["Cr", "4a", 0.11, 0.6149, 0.9932], ["Cr", "4a", 0.1272, 0.1166, 0.3637], ["S", "4a", 0.0087, 0.1166, 0.8081], ["S", "4a", 0.0287, 0.6151, 0.5551], ["S", "4a", 0.0266, 0.6173, 0.8171], ["S", "4a", 0.0513, 0.1168, 0.5476], ["S", "4a", 0.2095, 0.1138, 0.1873], ["S", "4a", 0.2116, 0.6157, 0.1638], ["S", "4a", 0.2253, 0.8543, 0.9146], ["S", "4a", 0.2386, 0.3508, 0.9081]], "relaxed_in": "r²SCAN", "before_relaxation": {"source": "a measured one from the Crystallography Open Database", "space_group": "Pca2_1", "cell": {"a": 12.494, "b": 7.488, "c": 12.463}, "sites": [["Er", "4a", 0.1109, 0.1139, 0], ["Er", "4a", 0.1261, 0.6157, 0.3613], ["Er", "4a", 0.1356, 0.8635, 0.6958], ["Er", "4a", 0.1368, 0.3641, 0.6873], ["Cr", "4a", 0.1094, 0.6153, 0.9947], ["Cr", "4a", 0.1229, 0.1178, 0.365], ["S", "4a", 0.0128, 0.1167, 0.8088], ["S", "4a", 0.0272, 0.6164, 0.5535], ["S", "4a", 0.0305, 0.6151, 0.8159], ["S", "4a", 0.0477, 0.1122, 0.5477], ["S", "4a", 0.2079, 0.1098, 0.189], ["S", "4a", 0.2104, 0.6176, 0.1653], ["S", "4a", 0.2263, 0.8524, 0.9145], ["S", "4a", 0.2453, 0.3498, 0.9139]]}}, "values": {"formation_energy_eV_per_atom": -1.95, "energy_above_hull_meV_per_atom": 24, "band_gap_eV": 0.29, "gap_is_direct": true, "least_direct_gap_eV": 0.29, "density_g_per_cm3": 5.89, "volume_Å3_per_atom": 20.75, "magnetic_order_without_4f_moments": "antiferromagnetic", "kind_of_order_is_decided_in_this_method": true, "net_moment_without_4f_moments_μB_per_formula_unit": 0.0, "dimensions_of_bonding": 3, "is_polar": true, "nearest_neighbours_Å": {"Cr–S": 2.43, "Er–S": 2.64}, "neighbours": {"Er1 and Er2": "6 S at 2.64 to 2.73 Å [ErS₆ octahedron, angles 81 to 99°]", "Er3 and Er4": "7 S at 2.69 to 2.98 Å", "Cr1 and Cr2": "6 S at 2.43 to 2.92 Å [CrS₆ octahedron, uneven bonds, angles 84 to 99°]", "S1 and S2": "1 Cr at 2.53 to 2.56 Å and 4 Er at 2.69 to 2.88 Å", "S3 and S4": "2 Cr (1 at 2.43 to 2.48 and 1 at 2.82 to 2.92 Å) and 3 Er at 2.65 to 2.84 Å", "S5 and S6": "1 Cr at 2.43 to 2.48 Å and 3 Er at 2.66 to 2.71 Å", "S7 and S8": "2 Cr at 2.48 to 2.76 Å and 3 Er at 2.64 to 2.98 Å"}, "shortest_distances_of_other_pairs_Å": {"Er–Cr": 3.66, "Er–Er": 3.73, "Cr–Cr": 3.92}, "lowest_mixture_of_other_formulas": [{"formula": "Er2S3", "space_group": "Ia-3", "share_of_atoms": 0.714, "formation_energy_eV_per_atom": -2.407, "structure_is_by_analogy": true}, {"formula": "Cr5S6", "space_group": "P-31c", "share_of_atoms": 0.262, "formation_energy_eV_per_atom": -0.976, "structure_is_from": "the Materials Project"}, {"formula": "Cr", "share_of_atoms": 0.024}], "energy_above_that_mixture_meV_per_atom": 24}, "measured": ["Measured at 293 K: a = 12.494 Å, b = 7.488 Å and c = 12.463 Å (Vaqueiro et al., Inorganic Chemistry, 2008; COD 4301421). The relaxed volume is 0.3% smaller. In the measured cell, the relaxed fractional coordinates put every atom within 0.11 Å of its measured place.", "Measured: volume 21.09 Å³/atom (diffraction).", "Measured: volume 20.82 Å³/atom (293 K, diffraction)."], "notes_on_the_results": {"notes": ["Through their 6 S, Er1 and Er2 each share edges with 4 Er and 4 Cr, and corners with 6 Er (Er–S–Er 109 to 168°) and 1 Cr. Through their 7 S, Er3 and Er4 each share faces with 2 Er, edges with 3 Er and 3 Cr, and corners with 4 Er and 4 Cr. Through its 6 S, each Cr shares edges with 7 Er and 1 Cr, and corners with 5 Er and 2 Cr (Cr–S–Cr 169°).", "The formation energy is relative to hcp Er (taken without spin, though weak 5d moments would lower that metal by about 20 meV per atom in r²SCAN with 4f frozen), antiferromagnetic bcc Cr and orthorhombic S₈.", "The Er₂S₃ in the mixture lies 11 meV per atom below a measured form, which is in space group P2_1/m (COD 1526828).", "The relaxed crystal is itself among the listed phases, one from the Materials Project, and the Materials Project or the COD lists a sample in its space group.", "The band gap is direct, at Γ.", "Calculated moments can open a gap as narrow as this crystal's in one that is really a metal, as r²SCAN's do in TaSe₂, though a real gap may also be wider."]}, "run_times": {"relaxation_and_ground_state": ["The learned potential PET-OMat, first guess at the structure, which DFT may not use (56 atoms): 8 s on 4 vCPUs (Intel Xeon).", "Our DFT code, r²SCAN single point, 56 runs (spin-polarised): from 36 s (56 atoms, 32 k-points, light settings) to 11 min (56 atoms, 90 k-points) on 16 vCPUs, summing to 2.0 h.", "Our DFT code, r²SCAN relaxation (56 atoms, 45 k-points, spin-polarised, 6 steps): 2.5 min on 16 vCPUs (AMD EPYC).", "Our DFT code, r²SCAN single point with band energies, 2 runs (56 atoms, 45 k-points, spin-polarised): 1.8 min (bands at 5 k-points) and 5.9 min (bands at 68 k-points) on 16 vCPUs.", "Together these used 35 vCPU-hours."]}}